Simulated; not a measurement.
{"formula": "K3Ta3O6(BO3)2", "space_group": "P-62m", "property": "Bader charges", "method": {"name": "r²SCAN, with Bader's analysis of the density", "program": "our DFT code", "known_error": "In our tests on over 100 crystals, our DFT code's and VASP's mean charges of an element differed by 0.01 e in the median, and by about 0.3 e at most, in perchlorates, where our DFT code's match a calculation with all the electrons."}, "notes": ["Sites are numbered by element in the order of the structure's list, and are given only where an element's atoms differ by 0.05 e or more.", "A Bader charge is not an oxidation state: in a salt it's usually smaller, and in an alloy it also counts how the atoms share the space.", "Our own script averages the atoms' charges, and gives any maximum of the density on a bond between two like atoms of a non-metal or metalloid to those atoms.", "The values leave out spin–orbit coupling.", "The remaining notes are on the crystal's structure and ground state.", "In a wide-gap oxide of Ti, V, Nb, Ta, Mo or W, the gap in r²SCAN is typically 0 to 15% below the measured edge of absorption, by our tests."], "values": {"mean_charges_e": {"K": 0.87, "Ta": 3.09, "B": 2.42, "O": -1.39}, "charges_of_unlike_sites_e": {"O1": -1.26, "O2": -1.26, "O3": -1.53}, "mean_basin_volumes_Å3": {"K": 17.9, "Ta": 8.9, "B": 1.8, "O": 14.8}}, "structure": {"cell": {"a": 8.804, "c": 3.904}, "sites": [["K", "3f", 0.4045, 0, 0], ["Ta", "3g", 0.7537, 0, 0.5], ["B", "2d", "1/3", "2/3", 0.5], ["O", "3f", 0.7367, 0, 0], ["O", "3g", 0.1802, 0, 0.5], ["O", "6k", 0.1879, 0.6846, 0.5]], "relaxed_in": "r²SCAN", "starting_structure": "a measured one from the Crystallography Open Database"}, "ground_state": {"method": "r²SCAN", "program": "our DFT code", "energy_above_hull_meV_per_atom": 0, "magnetic_order": "none"}, "run_times": {"this_property": ["Our DFT code, r²SCAN single point with Bader charges (20 atoms, 250 k-points): 39 s on 4 vCPUs (AMD EPYC)."]}}